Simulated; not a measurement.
{"formula": "CrPuO3", "space_group": "Pnma", "property": "a calculation that gave no result", "of": {"calculation": "a slab", "settings": {"faces": 3, "most_electrons": 3000, "hybrid_electrons": 1200, "states": true, "thickness": 12, "hybrid": true}, "face": "(0 1 0)", "cut": "1 of 2"}, "method": {"name": "a slab, for the crystal as relaxed in r²SCAN", "program": "dft"}, "notes": ["The remaining notes are on the crystal's structure and ground state.", "A partly filled 5f shell has several states in r²SCAN, and a calculation can end in one that is up to 0.1 eV per atom above the lowest, with another gap and another ranking of the magnetic orders.", "r²SCAN puts the filled 5f levels of plutonium too high and the empty ones too low, so the real gap may be much wider than r²SCAN's, as it was by 1.5 to 2 eV in our tests of three dioxides.", "With spin–orbit coupling a gap in r²SCAN is usually too narrow, so it needn't be nearer the real one than the gap without.", "r²SCAN can choose the wrong magnetic order, or give one to a crystal that really has none."], "caution": "The crystal's structure or ground state is in some doubt; see the notes after the results.", "structure": {"cell": {"a": 5.454, "b": 7.686, "c": 5.44}, "sites": [["Cr", "4a", 0, 0, 0], ["Pu", "4c", 0.0332, 0.25, 0.497], ["O", "4c", 0.4859, 0.25, 0.5702], ["O", "8d", 0.2019, 0.5345, 0.7019]], "relaxed_in": "r²SCAN", "starting_structure": "a calculated one from the Open Quantum Materials Database"}, "ground_state": {"method": "r²SCAN", "program": "dft", "energy_above_hull_meV_per_atom": 0, "magnetic_order": "antiferromagnetic", "kind_of_order_is_decided_in_this_method": false}, "notes_on_the_results": {"notes": ["The slab of (0 1 0) gave no values. A run needed more time or memory than it was given.", "The remaining notes are on the crystal's structure and ground state.", "The ground state's moments on plutonium are the spins alone, without the orbital moments that spin–orbit coupling brings. The real moments on plutonium, and their order, may be quite different, or they may vanish.", "The magnetic order is undecided, since the lowest states are too close to rank with confidence.", "The gap depends on the order: in r²SCAN and on the same k-points, another state, with a net moment of 5.0 μB per formula unit, has a gap that is 0.30 eV narrower.", "In its magnetic order, a distortion shifts atoms by up to 0.02 Å, which is averaged out in the structure that is given."]}, "run_times": {"this_calculation": ["The learned potential PET-OMat, first guess at the structure, which DFT may not use (20 atoms): 9 s on 4 vCPUs (Intel Xeon).", "The learned potential PET-OMat, screening and relaxations of candidate slabs, 5 runs: from 77 s (at most 96 atoms, 1 face) to 3.8 min (at most 200 atoms, 1 face) on 16 vCPUs (Intel Xeon), summing to 11 min.", "r²SCAN relaxation in a fixed cell, 3 runs (spin-polarised, cell with vacuum): from 17 min (60 atoms, 15 k-points, 5 steps) to 46 min (40 atoms, 35 k-points, 7 steps) on 16 vCPUs, summing to 87 min.", "r²SCAN relaxation in a fixed cell (40 atoms, 15 k-points, spin-polarised, cell with vacuum, 15 steps): 90 min on 32 vCPUs (Intel Xeon).", "r²SCAN single point, 7 runs (spin-polarised): from 58 s (20 atoms, 180 k-points) to 54 min (40 atoms, 80 k-points, cell with vacuum) on 16 vCPUs, summing to 1.8 h.", "r²SCAN single point (60 atoms, 36 k-points, spin-polarised, cell with vacuum): 1.8 h on 32 vCPUs (AMD EPYC).", "r²SCAN single point with band energies, 2 runs (spin-polarised): 42 s (20 atoms, 96 k-points, bands at 1 k-point) and 30 min (60 atoms, 24 k-points, bands at 29 k-points, cell with vacuum) on 16 vCPUs.", "r²SCAN single point with band energies (20 atoms, 32 k-points, bands at 1 k-point, spin-polarised): 1.7 min on 4 vCPUs (Intel Xeon).", "HSE06 single point, 3 runs (spin-polarised): from 6.3 min (20 atoms, 32 k-points) to 81 min (40 atoms, 9 k-points, cell with vacuum) on 16 vCPUs, summing to 96 min.", "PBEsol+U single point, 2 runs (20 atoms, 18 k-points, spin-polarised): 57 to 86 s each on 4 vCPUs (Intel Xeon).", "PBEsol+U search for the lowest filling of the orbitals (20 atoms, 18 k-points, spin-polarised, light settings): 6.8 min on 4 vCPUs (Intel Xeon).", "HSE06 single point, with its SCF unconverged (40 atoms, 9 k-points, spin-polarised, cell with vacuum): 16 min on 16 vCPUs (Intel Xeon).", "r²SCAN single point, with its SCF unconverged, 3 runs (spin-polarised, cell with vacuum): from 23 min (60 atoms, 36 k-points) to 5.0 h (120 atoms, 18 k-points) on 16 vCPUs, summing to 10 h.", "r²SCAN single point, with its SCF unconverged, 2 runs (60 atoms, 100 k-points, spin-polarised, cell with vacuum): 68 min to 2.8 h each on 32 vCPUs (Intel Xeon).", "r²SCAN single point, out of memory, 2 runs (spin-polarised, cell with vacuum): 2 s (120 atoms, 18 k-points) and 5 s (60 atoms, 100 k-points) on 32 vCPUs (Intel Xeon).", "r²SCAN relaxation in a fixed cell, with its SCF unconverged (40 atoms, 15 k-points, spin-polarised, cell with vacuum): 12 min on 16 vCPUs (Intel Xeon).", "Together these used 495 vCPU-hours."]}}